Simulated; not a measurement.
{"formula": "Sr3Ca4Sn3N2", "space_group": "Cmmm", "property": "band gap", "method": {"name": "HSE06, without phonons or spin–orbit coupling, but for the values that name the coupling", "program": "dft", "known_error": "In our tests HSE06 closed several narrow gaps, of up to 0.3 eV, and an optical one of 0.75 eV. A zero can also be false where the real crystal has a lower symmetry."}, "notes": ["The calculation keeps the crystal's symmetry, so it could miss a gap that needs orbitals or charges to order, or atoms to pair."], "structure": {"cell": {"a": 5.15, "b": 24.803, "c": 4.95}, "sites": [["Sr", "2a", 0, 0, 0], ["Sr", "4i", 0, 0.3984, 0], ["Ca", "4i", 0, 0.2, 0], ["Ca", "4j", 0, 0.0989, 0.5], ["Sn", "2c", 0.5, 0, 0.5], ["Sn", "4j", 0, 0.2882, 0.5], ["N", "4i", 0, 0.1087, 0]], "relaxed_in": "r²SCAN", "starting_structure": "a calculated one from the Open Quantum Materials Database"}, "values": {"band_gap_eV": 0.0, "band_gap_with_spin_orbit_eV": 0.0}, "ground_state": {"method": "r²SCAN", "program": "dft", "energy_above_hull_meV_per_atom": 27, "band_gap_eV": 0.0, "band_gap_with_spin_orbit_eV": 0.0, "magnetic_order": "none"}, "notes_on_the_results": {"notes": ["When HSE06 is made self-consistent with spin–orbit coupling, there is still no gap."]}, "run_times": {"this_property": ["HSE06 single point with band energies (12 atoms, 60 k-points, bands at 5 k-points): 16 s on 16 vCPUs (AMD EPYC).", "r²SCAN+SOC single point with band energies (12 atoms, 80 k-points, with a search for the band edges over many further k-points): 24 s on 16 vCPUs (AMD EPYC).", "HSE06+SOC single point with band energies (12 atoms, 60 k-points, bands at 3 k-points): 2.1 min on 32 vCPUs (Intel Xeon).", "Together these used 77 vCPU-minutes."]}}